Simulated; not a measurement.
{"formula": "BaLaS2F", "space_group": "P4/nmm", "property": "Bader charges", "method": {"name": "r²SCAN+rVV10, with Bader's analysis of the density", "program": "our DFT code", "known_error": "In our tests on over 100 crystals, our DFT code's and VASP's mean charges of an element differed by 0.01 e in the median, and by about 0.3 e at most, in perchlorates, where our DFT code's match a calculation with all the electrons."}, "notes": ["Sites are numbered by element in the order of the structure's list, and are given only where an element's atoms differ by 0.05 e or more.", "A Bader charge is not an oxidation state: in a salt it's usually smaller, and in an alloy it also counts how the atoms share the space.", "Our own script averages the atoms' charges, and gives any maximum of the density on a bond between two like atoms of a non-metal or metalloid to those atoms."], "caution": "The crystal's structure or ground state is in some doubt; see the notes after the results.", "values": {"mean_charges_e": {"Ba": 1.61, "La": 1.89, "S": -1.33, "F": -0.85}, "charges_of_unlike_sites_e": {"S1": -1.36, "S2": -1.29}, "mean_basin_volumes_Å3": {"Ba": 24.5, "La": 22.2, "S": 33.9, "F": 14.2}}, "structure": {"origin_choice": 2, "cell": {"a": 4.214, "c": 14.497}, "sites": [["Ba", "2c", 0.25, 0.25, 0.1072], ["La", "2c", 0.25, 0.25, 0.6208], ["S", "2c", 0.25, 0.25, 0.4071], ["S", "2c", 0.25, 0.25, 0.7996], ["F", "2a", 0.75, 0.25, 0]], "relaxed_in": "r²SCAN+rVV10", "starting_structure": "a calculated one from the Alexandria database"}, "ground_state": {"method": "r²SCAN+rVV10", "program": "our DFT code", "energy_above_hull_meV_per_atom": 115, "magnetic_order": "none"}, "notes_on_the_results": {"notes": ["The remaining notes are on the crystal's structure and ground state.", "At its size, the gap in r²SCAN+rVV10 is typically 20 to 40% too narrow, by our tests, and can be under half the real one."]}, "run_times": {"this_property": ["Our DFT code, r²SCAN+rVV10 single point with Bader charges (10 atoms, 243 k-points): 13 s on 4 vCPUs (AMD EPYC)."]}}